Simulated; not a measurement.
{"formula": "Sc2GaF9", "space_group": "P-3m1", "property": "Seebeck coefficient against doping and temperature", "of": {"carriers": "electrons"}, "method": {"name": "Boltzmann equation at a constant relaxation time, on r²SCAN's bands with spin–orbit coupling", "program": "The DFT code and BoltzTraP2 26.3.1", "known_error": "In our only tests with gaps over 1 eV in r²SCAN, on three oxides and TiCoSb, whose gaps reach 2.2 eV, it fell short of all 14 measured coefficients, typically by a third."}, "notes": ["BoltzTraP2 interpolated the bands from 208 k-points that symmetry leaves distinct, and misses further points near the edges by about 1 meV.", "Each mass is that of one parabolic band with as many electrons and the same conductivity or Seebeck coefficient.", "The values without an axis are for grains of all orientations side by side.", "While one sign of carrier conducts, the coefficient depends on how the relaxation time changes with energy, and not on its length. The second set of values has scattering in proportion to the density of states, which in doped crystals missed measurements by more, nearly always falling short, and sometimes had the wrong sign.", "Doping only moves the Fermi level in the static crystal's bands, which is crude at 10²¹ per cm³. Phonon drag and polarons are left out, and whether the crystal can be so doped or so heated isn't calculated.", "The remaining notes are on the crystal's structure and ground state.", "The gap of a halide in r²SCAN is typically 25 to 35% too narrow, by our tests."], "caution": "Some of these results are doubtful; see the notes after them.", "structure": {"cell": {"a": 5.568, "c": 6.831}, "sites": [["Sc", "2d", "1/3", "2/3", 0.3244], ["Ga", "1a", 0, 0, 0], ["F", "3f", 0.5, 0, 0.5], ["F", "6i", 0.1603, 0.8397, 0.1582]], "relaxed_in": "r²SCAN", "starting_structure": "a calculated one, made by putting other elements into a structure from the Materials Project or the Crystallography Open Database and relaxing it with the learned potential PET-OMat"}, "values": {"net_doping_per_cm3": [1e+18, 1e+19, 1e+20, 1e+21], "seebeck_coefficient_microvolt_per_K": {"300 K": [-855, -656, -458, -261], "600 K": [-897, -699, -500, -301], "900 K": [-914, -715, -517, -317]}, "seebeck_coefficient_with_scattering_by_density_of_states_microvolt_per_K": {"300 K": [-830, -632, -436, -257], "600 K": [-918, -719, -521, -324], "900 K": [-935, -737, -539, -339]}, "seebeck_coefficient_by_axis_microvolt_per_K": {"a": {"300 K": [-859, -661, -462, -265], "600 K": [-900, -701, -503, -303], "900 K": [-915, -717, -518, -319]}, "c": {"300 K": [-800, -601, -403, -203], "600 K": [-844, -645, -447, -248], "900 K": [-872, -674, -476, -277]}}, "conductivity_over_relaxation_time_1e18_per_ohm_m_s": {"300 K": [0.004, 0.04, 0.4, 4.0], "600 K": [0.0038, 0.038, 0.38, 3.7], "900 K": [0.0035, 0.035, 0.35, 3.5]}, "conductivity_over_relaxation_time_by_axis_1e18_per_ohm_m_s": {"a": {"300 K": [0.0056, 0.056, 0.56, 5.6], "600 K": [0.0054, 0.054, 0.54, 5.4], "900 K": [0.0051, 0.051, 0.51, 5.1]}, "c": {"300 K": [0.00085, 0.0085, 0.085, 0.78], "600 K": [0.0005, 0.005, 0.05, 0.47], "900 K": [0.00038, 0.0038, 0.038, 0.36]}}, "fermi_level_above_the_conduction_band_bottom_eV": {"300 K": [-0.19, -0.13, -0.07, -0.01], "600 K": [-0.43, -0.31, -0.19, -0.07], "900 K": [-0.68, -0.5, -0.32, -0.14]}, "conductivity_mass_in_electron_masses": {"300 K": [7.0, 7.0, 7.0, 7.1], "600 K": [7.5, 7.5, 7.5, 7.5], "900 K": [8.0, 8.0, 8.0, 8.0]}, "seebeck_mass_in_electron_masses": {"300 K": [16, 16, 16, 16], "600 K": [11, 11, 11, 11], "900 K": [8.6, 8.6, 8.6, 8.4]}, "highest_power_factor_over_relaxation_time_1e10_W_per_m_K2_s": {"300 K": 27, "600 K": 34, "900 K": 35}, "doping_at_that_power_factor_per_cm3": {"300 K": 1e+21, "600 K": 1e+21, "900 K": 1e+21}, "seebeck_coefficient_at_that_power_factor_microvolt_per_K": {"300 K": -261, "600 K": -301, "900 K": -317}, "gap_of_these_bands_eV": 7.22}, "ground_state": {"method": "r²SCAN", "program": "dft", "energy_above_hull_meV_per_atom": 5, "magnetic_order": "none"}, "notes_on_the_results": {"notes": ["The electrons are so heavy that they may hop rather than move in bands, which the calculation assumes.", "The bands have a gap of 7.22 eV, against a gap of 7.23 eV without spin–orbit coupling.", "Within 0.3 eV of their bottom, the conduction bands have minima at Γ (one valley, shared by 2 bands) and at Γ (one valley, 0.03 eV higher).", "The highest power factor is sought among the dopings of 10¹⁷ to 10²¹ per cm³ that give the coefficient the carriers' own sign, and leave the Fermi level within 0.5 eV of the gap. At 300, 600 and 900 K it is still rising at one of those limits."]}, "run_times": {"this_property": ["r²SCAN+SOC single point with band energies, 2 runs (12 atoms, 4×4×4 k-mesh): 11 s (bands at 38 k-points) and 37 s (bands at 206 k-points) on 16 vCPUs (Intel Xeon).", "BoltzTraP2, band interpolation and Boltzmann transport (12 atoms, 22 bands, 208 irreducible k-points): 7 s on 4 vCPUs (AMD EPYC).", "BoltzTraP2, band interpolation and search for valleys (12 atoms, 22 bands, 208 irreducible k-points): 3 s on 4 vCPUs (AMD EPYC).", "Together these used 13 vCPU-minutes."]}}